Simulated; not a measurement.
{"step": "MoI4* → MoI3* + I*", "covered_by": "Si*, 21 in the cell, or 16.9 a nm²", "face": "tetragonal MoSi₂(112)", "about": "Part of a network of reactions for the thermal atomic layer deposition of MoSi2 on itself. The slab was cut from the crystal at rev-vdW-DF2's lattice (a = 3.215, c = 7.867 Å), and is 8.3 Å thick, with its lowest 57% of atoms held and Si outermost. In rev-vdW-DF2 it had the lowest surface energy of 19 endings of 9 low-index faces that aren't polar, each in its smallest cell, at chemical potentials midway between those of the film's equilibria with its two neighbouring solids. In rev-vdW-DF2's tests of this slab with Cl, CO and an adatom, a finer k-mesh than the energies' moved an energy of adsorption by up to 0.02 eV (1.8%), a wider cell (where the site was the same) by 0.03 eV (2.3%), and more held layers by 0.09 eV (7.4%), where the percentages are of those energies' mean size. Its outer atoms shift off their symmetric places, in patterns that lie within 0.02 eV a cell of one another. The film is taken to be this form of the crystal, though it may grow in another, or be amorphous.", "method": "Plane-wave PAW DFT in our DFT code. rev-vdW-DF2 made the structures and vibrations, from starts that learned potentials proposed, and r²SCAN+rVV10, optB88-vdW and RPBE are single points on those structures. optB88-vdW is close kin to rev-vdW-DF2, so their agreement shows little. RPBE has no dispersion, so it binds large fragments too weakly, to the slab and to each other. A star marks what is adsorbed. Energies are electronic, with no zero-point energy unless they say so. PET-MAD ran with D3 dispersion. The slab is Mo24Si60, with its lowest 48 atoms held, in a cell of 1.24 nm² by 27.5 Å, with a dipole correction. Its k-mesh is 2×2 shifted for structures and 3×3 for energies, which are extrapolated from a Gaussian smearing of 0.2 eV. Each energy had a search for lower electronic states. rev-vdW-DF2's also tested for a magnet, and the other methods have spin only where it found one. In a bond or a structure the slab's atoms are marked (s) and the layer's (l), and z is from the slab's highest atom under the layer alone. Atoms count as bonded within 1.22 times the sum of their covalent radii plus 0.1 Å, and hollows of different stacking aren't told apart. Wavenumbers are with the slab held still, so by the reduced mass the stretch of a bond to one of its atoms is too low, by up to about half where that atom is much the lighter. The layer is held still too, so the stretch of a heavy atom's bond to one of its light atoms can be several times too low. The layer serves as the surface. Its atoms stay near their places in the lowest arrangement found in which all touch the slab, and none of the slab's moves by over about 1.8 Å. Each energy is taken against that layer alone. Whatever the equation names is added to the whole layer. Whether such a layer would form, or last at a process's temperature, isn't tested here. Each reactant and product is at its lowest found, in a cell of its own with the whole layer.", "the_layer_alone_in_rev-vdW-DF2": {"copies_by_their_bonds": {"Si to 1 Si": 10, "Si to 1 Mo and 2 Si": 5, "Si to 1 Mo and 3 Si": 2, "no bond to the slab": 2, "Si to 1 Mo and 1 Si": 1, "Si to 1 Mo and 4 Si": 1}, "contacts_of_bonding_length_between_copies": {"Si–Si": 33}, "it_rebuilds_the_face": "It moves atoms of the slab by up to about 1.6 Å."}, "search": "The learned potential PET-MAD began 18 scans and 40 guesses with the bonds half made, and refined the lowest. DFT tried 2 of its lowest paths, and a lower one may exist. Moves between sites are taken to be faster than the step.", "known_errors": ["Against 15 barriers of small molecules on Ru, Rh, Ir and NiAl, derived from measurements (three are those of functionals that match molecular beams, one of them RPBE), the mean absolute error was 0.41 eV (46% of the mean size) in rev-vdW-DF2, 0.50 (55%) in r²SCAN+rVV10, 0.35 (39%) in optB88-vdW and 0.16 (18%) in RPBE. On average rev-vdW-DF2 put the 7 from the gas 0.56 eV (77%) too low, the 5 splittings on the surface 0.29 eV (31%) too low and the 3 recombinations 0.28 eV (22%) too high. In rev-vdW-DF2, 29 differences between them of over 0.2 eV (0.87 on average) were 58% off, and 86% had the right sign. So rev-vdW-DF2 missed our pass mark (0.2 eV and 25%, with differences under 50% off and 85% right in sign). RPBE met it. Trends between faces are barely tested. No measured case had a halogen, a precursor or a large ligand, or was on Mo or a silicide.", "In all 26 whole reactions that were checked against tabulated enthalpies (of metal halides, carbonyls and RuO₄), all four methods put the way from the gaseous precursor to the film too far uphill, by a mean 1.6 to 1.9 eV a molecule (47% to 57% of the mean size). Their spread doesn't show this error, and how it's shared among the steps is unknown.", "That check is of clean faces. Among spectators only two values were checked, water's binding among O on Ru and CO's barrier to burning among O on Rh (with 0.44 of a layer, against the measured 0.5), and the mean absolute error was 0.18 eV (20% of the mean size) in rev-vdW-DF2, 0.33 (37%) in r²SCAN+rVV10, 0.18 (21%) in optB88-vdW and 0.27 (30%) in RPBE. These are too few for a pass.", "A lower arrangement may exist. A fragment that is no step's reactant has seldom had such a start.", "Of 161 random states and tops on covered faces, a search twice as long from another seed found one lower by over 0.1 eV for 29 (18%), by 1.12 eV at most, and only a higher one for 25. It found one for 1 of the 2 that had none.", "In 14 random cases with no spin in the narrower cells, VASP's r²SCAN+rVV10 gave the saddles' heights over their two ends within 0.008 eV of this program's on average (1.0% of their mean size), and 0.04 eV at worst."], "outcome": "The top is a saddle that was converged on DFT's forces, with a negative curvature along its mode. DFT relaxations from its two sides gave the structures before and after it. Those could stop at 0.05 eV/Å, so either may be a shelf and no true minimum.", "top_above_the_reactants_eV": {"covered": {"rev-vdW-DF2": 0.28, "r²SCAN+rVV10": 0.26, "optB88-vdW": 0.22, "RPBE": 0.26, "range": "0.06 eV, 24% of their mean size (0.06 eV without RPBE)"}}, "top_above_the_free_molecule_eV": {"covered": {"rev-vdW-DF2": -3.26, "r²SCAN+rVV10": -3.4, "optB88-vdW": -3.27, "RPBE": -1.11, "range": "2.29 eV, 83% of their mean size (0.14 eV without RPBE)", "signs": "agree"}}, "rates": {"about": "By transition-state theory, at kT/h over the highest in free energy of the top and the two sides, with no tunnelling, diffusion or count of equivalent paths. Where two fragments meet, a constant is per site, and is to be multiplied by both coverages. The adsorbate's atoms vibrate harmonically on a rigid slab, with imaginary modes and those under 50 cm⁻¹ raised to that, which understates the entropy of what is loosely bound. They leave out the layer's own vibrations and the entropy of its arrangements. The products apart have no energy here, so no rise to them is counted.", "°C": [200, 300, 400], "forward": {"rev-vdW-DF2_zero_point_change_to_the_top_eV": -0.01, "rev-vdW-DF2_prefactor_over_the_top_at_300_°C_per_s": "4.0e+12", "log10_rate_constant_per_s": {"rev-vdW-DF2": [9.7, 10.2, 10.6], "r²SCAN+rVV10": [9.9, 10.4, 10.7], "optB88-vdW": [10.3, 10.7, 11.0], "RPBE": [9.9, 10.4, 10.7], "range": [0.6, 0.5, 0.4], "range_without_RPBE": [0.6, 0.5, 0.4]}}, "from_the_gas": {"about": "Of an ideal gas that is trapped at every collision, and then either leaves or takes this step, on 15 sites a nm².", "collisions_per_site_and_s_at_10_Pa": [3300.0, 3000.0, 2800.0], "log10_chance_per_collision": {"rev-vdW-DF2": [0.0, 0.0, 0.0], "r²SCAN+rVV10": [0.0, 0.0, 0.0], "optB88-vdW": [0.0, 0.0, 0.0], "RPBE": [0.0, 0.0, 0.0], "range": [0.0, 0.0, 0.0], "range_without_RPBE": [0.0, 0.0, 0.0]}}}, "in_rev-vdW-DF2": {"apart": {"MoI4*": "Mo to 3 Si; I to 1 Si; I to 2 Si", "I*": "I to 1 Si"}, "along_the_path": {"before": {"eV_against_the_top_on_the_structures_mesh": -0.27, "parting_Mo1–I2_Å": 2.88, "bonded": "Mo to 3 Si; I to 1 Si; I to 2 Si"}, "top": {"eV_against_the_top_on_the_structures_mesh": 0.0, "parting_Mo1–I2_Å": 3.52, "bonded": "Mo to 3 Si; I to 1 Si; I to 2 Si"}, "after": {"eV_against_the_top_on_the_structures_mesh": -0.21, "parting_Mo1–I2_Å": 4.24, "bonded": "Mo to 3 Si; I to 1 Si; I to 2 Si"}}, "at_the_top": {"bonds_to_the_slab_Å": {"Mo1–Si(l)": [2.45, 2.5, 2.59], "I2–Si(l)": [2.65], "I5–Si(l)": [2.64, 3.01]}, "own_bonds_Å": {"Mo1–I3": 2.75, "Mo1–I4": 2.74, "Mo1–I5": 2.92}, "bader_charge_e": -0.81, "bader_charges_e": {"Mo1": 0.65, "I2": -0.38, "I3": -0.38, "I4": -0.38, "I5": -0.32}, "work_function_eV": {"the_layer_alone": 4.59, "with_it": 5.01}, "moment_of_the_cell_μB": 1.84, "wavenumbers_cm-1": "70i 32 38 41 41 49 61 75 80 97 103 117 137 191 205", "structure_Å": "Mo1 0.00 0.00 3.28; I2 0.95 3.26 4.22; I3 1.86 -0.71 5.18; I4 -2.42 0.66 4.37; I5 -0.50 -2.86 3.56; Si(l) -0.21 2.15 2.12; Si(l) -1.08 -0.19 0.93; Si(l) 2.07 0.20 1.91; Si(l) -2.62 -3.13 2.02; Si(l) 1.75 -3.76 1.78"}}, "notes": ["On the clean face's lowest proposed path DFT found no saddle, as it only falls towards the products, so there is no top to compare."], "doubts": ["Some of these results are doubtful; see the notes after them."], "notes_on_the_results": {"doubts": ["MoI4* moves distant atoms of the slab or the layer by up to 0.57 Å, so its energy may include a change of the face itself.", "I* moves distant atoms of the slab or the layer by up to 1.17 Å, so its energy may include a change of the face itself.", "The top moves distant atoms of the slab or the layer by up to 0.58 Å, so its energy may include a change of the face itself.", "The top is taken against the reactant's rearranged layer too."]}, "run_times": ["a search for a fragment's layers with the learned potential PET-MAD (113 atoms): 2,237 s on 16 vCPUs (AMD EPYC).", "anneals by molecular dynamics, and relaxations with a learned potential, and not DFT (105 atoms): 147 s on one shared H100.", "relaxations with a learned potential, and not DFT (105 atoms): 1 s on one shared H100.", "rev-vdW-DF2 relaxation of a slab in our DFT code, 5 runs (105 atoms): 83 to 210 s each on 16 vCPUs (AMD EPYC, Intel Xeon).", "rev-vdW-DF2 single point on a slab in our DFT code, with a search for lower electronic states, 5 runs (105 atoms): 18 to 495 s each on 16 vCPUs (AMD EPYC, Intel Xeon).", "a search for a fragment's poses with the learned potential PET-MAD (110 atoms): 1,048 s on 16 vCPUs (Intel Xeon).", "a search for a step's saddles with the learned potential PET-MAD (110 atoms): 591 s on 16 vCPUs (AMD EPYC).", "rev-vdW-DF2 search for a saddle and its ends in our DFT code, with the learned potential PET-MAD choosing the steps (110 atoms): 1,133 s on 16 vCPUs (AMD EPYC).", "r²SCAN+rVV10 single point on a slab in our DFT code, with a search for lower electronic states, 2 runs (105 atoms): 250 to 304 s each on 16 vCPUs (AMD EPYC, Intel Xeon).", "optB88-vdW single point on a slab in our DFT code, with a search for lower electronic states, 2 runs (105 atoms): 37 to 98 s each on 16 vCPUs (AMD EPYC, Intel Xeon).", "RPBE single point on a slab in our DFT code, with a search for lower electronic states, 2 runs (105 atoms): 36 to 45 s each on 16 vCPUs (Intel Xeon).", "rev-vdW-DF2 single point on a slab in our DFT code, with a search for lower electronic states (110 atoms): 195 s on 32 vCPUs (AMD EPYC).", "r²SCAN+rVV10 single point on a slab in our DFT code, with a search for lower electronic states (110 atoms): 338 s on 32 vCPUs (Intel Xeon).", "optB88-vdW single point on a slab in our DFT code, with a search for lower electronic states (110 atoms): 129 s on 32 vCPUs (AMD EPYC).", "RPBE single point on a slab in our DFT code, with a search for lower electronic states (110 atoms): 368 s on 32 vCPUs (Intel Xeon).", "rev-vdW-DF2 force constants of an adsorbate by finite differences in our DFT code (110 atoms): 1,017 s on 16 vCPUs (Intel Xeon)."]}